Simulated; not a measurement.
{"material": "amorphous SiO₂/largely crystalline HfO₂ with an oxide layer of 50% Al and 50% Sn", "family": "dipole layers between amorphous silica and largely crystalline hafnia", "design": {"dopant": "Al", "codopant": "Sn", "share": 50}, "added_cations_1e14_per_cm2": {"Al": 3.63, "Sn": 3.63}, "method": "Learned potentials made this structure. NEP89 quenched the two films, and PET-MAD relaxed them, and then, with every mass set to 25 u, melted the middle of the stack at 5000 K, held it at 3200 K for 4.5 ps, cooled it to 1400 K in 9 ps and then to 100 K, and relaxed it. r²SCAN at 500 eV (PAW, Γ point, dipole correction) then relaxed it for up to 12 steps, towards 0.12 eV/Å. Atoms tagged 0 stayed where the potentials put them, and those tagged 2 moved as one body. The undoped stacks' and crystalline oxides' values were calculated beforehand in the DFT code, with the same PAW files. A threshold shift is the vacuum step of a blank, which is the same stack with a layer of HfO₂, less this stack's.", "check_against_measurements": "This method missed its check: for six elements, differences between mean shifts were 0.32 V off, where 0.25 was allowed and predicting no change gives 0.44. That supports a large change's direction, and not its size. The other quantities are unchecked. Measured with Al alone, in other stacks: +40 mV for each 10¹⁴/cm² (Suarez-Segovia et al., IEEE Electron Device Letters), and +0.12 V for 0.56 nm of its oxide (Zheng et al., IEEE Transactions on Electron Devices, 2022). No measured shift was compared for Sn.", "limits": "There is no silicon channel, gate metal or fixed charge, and the layer was put at the interface by hand. The potentials have no explicit long-range electrostatics. PET-MAD's energies favour large dipoles more than r²SCAN's do, so it probably exaggerates differences between layers. The slab's free faces can set its gap. The melt's height is fixed by an assumed volume for each oxide, which the added thickness mostly repeats.", "note": "This is one small glass. Its step scatters from glass to glass by 0.6 to 1.2 V, depending on the layer, so only the mean of many is a prediction. A state's shares are as the DFT code divides it among the atoms, and another division would give other shares.", "zero_of_the_shifts": "The blank only adds HfO₂ to HfO₂, which should shift nothing, yet its vacuum step lies 0.26 ± 0.05 V from that of the stack with no layer, for an unknown cause. So the zero of these shifts is unsure by about that much, and those from the blank were mostly more negative than the measured ones.", "threshold_shift_of_all_cells_V": {"mean": 0.034, "standard_error": 0.079, "cells": 118, "mean_from_the_stack_with_no_layer": 0.298}, "r2SCAN": {"vacuum_step_hafnia_less_silica_eV": -0.946, "slab_gap_eV": 1.344, "highest_filled_state_shares": {"O": 0.95, "Si": 0.0, "Hf": 0.05, "Al": 0.0, "Sn": 0.0}, "lowest_empty_state_shares": {"O": 0.52, "Si": 0.02, "Hf": 0.01, "Al": 0.01, "Sn": 0.45}, "threshold_shift_V": -0.698, "largest_force_left_eV_per_angstrom": 0.701, "dopants": {"Al": {"effective_coordination_number": 4.01, "oxygen_bond_angstrom": 1.78, "share_of_its_oxygens_on_Si": 0.5, "share_of_its_oxygens_on_Hf": 0.44}, "Sn": {"effective_coordination_number": 3.78, "oxygen_bond_angstrom": 1.974, "share_of_its_oxygens_on_Si": 0.46, "share_of_its_oxygens_on_Hf": 0.15}}, "Si_O_Si_bridges": 41, "oxygens_on_one_Si": 15, "O_O_bonds": 0}, "structure_from_the_learned_potentials": {"cell_angstrom": [10.5, 10.5, 29.0], "elements": "O Si Si O O Si Si O O Si O O Si O O O O O Si O O O O O O O O O Si O O Si O O O Si Si O O O Si O O O Si O O Si O O Si Si Si O Si O O O O Si O O Si Si Si O Si Si O O O O O O Hf O Hf Hf O O O O Hf Hf O Hf O O O O O O Hf Hf O O Hf Hf O O Hf O O Hf Hf O O O O Hf Hf O O Hf O O Hf O O O O O Hf O O Hf O Hf O Hf O O O O Hf O O O Hf O O O O Hf Al O O O Al O O O O Sn Sn O O O Sn Al Al Sn O O O O", "tags": "0111010000010110100011110101010100000000111101111010001110010101110110011122112221212211122212112211221222211112112111221212121112222212112211211111111111111111111111", "positions_angstrom": [[0.079, 10.281, 7.755], [8.187, 3.607, 11.833], [6.294, 3.727, 14.426], [0.537, 3.822, 9.867], [1.404, 2.57, 7.552], [6.797, 2.725, 9.249], [5.028, 10.358, 7.12], [2.867, 2.865, 5.441], [10.083, 4.404, 7.775], [9.795, 4.608, 6.164], [2.537, 8.238, 8.524], [7.672, 3.684, 10.256], [1.362, 2.436, 5.93], [0.364, 6.974, 12.517], [4.857, 0.799, 11.329], [9.0, 10.304, 5.596], [8.404, 8.306, 12.024], [5.268, 10.115, 8.699], [1.043, 3.939, 8.351], [8.203, 4.44, 5.812], [8.711, 9.384, 9.686], [3.091, 3.852, 15.812], [0.899, 2.046, 11.827], [0.4, 8.566, 10.33], [4.459, 1.349, 6.816], [6.056, 7.982, 15.605], [0.972, 0.906, 5.54], [6.253, 9.162, 10.815], [0.024, 10.211, 6.118], [4.308, 10.089, 15.592], [4.045, 9.175, 6.587], [4.227, 3.758, 10.469], [6.815, 3.069, 7.596], [0.403, 8.743, 5.597], [2.076, 5.134, 7.956], [9.358, 0.05, 8.808], [3.682, 5.298, 8.178], [0.218, 3.483, 5.403], [10.279, 6.094, 5.714], [7.656, 1.917, 5.477], [1.694, 6.22, 11.971], [0.687, 5.468, 14.976], [9.284, 4.74, 12.135], [2.807, 2.99, 10.255], [0.621, 7.326, 6.337], [4.104, 5.233, 9.755], [4.513, 3.606, 12.03], [5.792, 0.092, 10.199], [6.959, 1.205, 9.861], [2.228, 7.192, 6.126], [10.027, 1.281, 11.44], [4.264, 2.882, 6.287], [7.805, 0.562, 6.341], [8.265, 0.832, 7.886], [1.466, 3.346, 11.086], [7.085, 3.764, 12.998], [5.259, 2.948, 9.582], [6.435, 10.212, 6.337], [4.238, 3.925, 7.545], [6.778, 8.656, 12.283], [4.31, 6.599, 7.425], [6.237, 9.818, 13.31], [3.308, 7.849, 7.135], [5.587, 9.33, 16.285], [1.196, 7.655, 9.264], [9.963, 1.165, 9.819], [7.058, 3.302, 6.025], [9.52, 9.013, 11.088], [3.26, 1.162, 13.41], [5.545, 3.432, 5.408], [0.199, 7.421, 7.921], [4.788, 9.008, 17.766], [9.754, 7.15, 20.019], [3.269, 7.069, 16.065], [4.215, 3.71, 22.071], [0.333, 3.713, 23.546], [5.937, 8.891, 19.507], [3.259, 7.153, 18.074], [5.63, 5.465, 21.588], [3.1, 5.46, 21.783], [2.775, 0.209, 23.594], [5.609, 5.166, 14.693], [6.878, 1.96, 23.172], [0.714, 5.488, 19.468], [8.352, 5.461, 21.784], [6.879, 8.959, 23.172], [10.307, 2.505, 17.743], [1.75, 0.21, 19.561], [4.646, 5.485, 17.992], [8.024, 7.209, 23.595], [5.584, 3.713, 23.543], [5.628, 1.963, 21.586], [3.334, 3.863, 18.19], [1.63, 8.958, 23.173], [9.829, 8.722, 18.014], [8.214, 6.327, 14.763], [1.629, 5.459, 23.174], [4.216, 7.211, 22.073], [7.341, 8.688, 17.981], [2.188, 8.932, 17.936], [1.629, 1.96, 23.172], [0.333, 0.213, 23.545], [7.385, 5.422, 17.974], [9.466, 3.71, 22.072], [9.465, 7.212, 22.072], [0.333, 7.215, 23.548], [0.378, 1.964, 21.588], [1.78, 7.208, 19.66], [9.732, 0.273, 19.764], [8.543, 7.09, 18.405], [5.958, 5.414, 19.477], [3.102, 8.959, 21.784], [8.794, 2.116, 12.026], [8.595, 3.766, 18.276], [8.025, 0.209, 23.594], [9.737, 3.688, 19.957], [8.475, 10.4, 18.027], [4.526, 3.664, 19.896], [2.774, 7.207, 23.596], [3.101, 1.962, 21.782], [6.987, 0.138, 19.65], [8.351, 8.961, 21.784], [3.166, 0.172, 17.991], [2.775, 3.71, 23.597], [6.209, 7.277, 12.865], [9.465, 0.211, 22.07], [4.452, 0.247, 19.799], [5.97, 1.9, 19.468], [7.585, 1.945, 17.971], [4.214, 0.211, 22.071], [5.583, 0.215, 23.544], [0.38, 5.465, 21.589], [8.351, 1.962, 21.782], [5.582, 7.214, 23.547], [0.698, 8.958, 19.429], [0.38, 8.964, 21.588], [4.492, 7.294, 19.876], [5.309, 2.412, 14.29], [6.88, 5.459, 23.173], [5.63, 8.964, 21.589], [7.061, 7.137, 19.867], [7.066, 3.658, 19.721], [8.025, 3.709, 23.596], [0.794, 2.05, 19.476], [4.679, 1.97, 12.655], [9.847, 5.471, 18.001], [9.998, 10.274, 11.995], [2.488, 2.072, 18.258], [0.171, 1.503, 16.261], [2.105, 5.45, 17.912], [0.558, 2.444, 14.847], [1.89, 0.752, 16.313], [1.783, 6.55, 10.357], [2.643, 5.676, 14.907], [4.14, 9.544, 13.57], [9.408, 0.386, 16.412], [4.993, 2.097, 17.623], [7.171, 3.226, 15.729], [9.74, 5.856, 13.709], [6.501, 6.69, 14.495], [6.425, 1.843, 16.518], [2.476, 2.118, 14.931], [1.831, 3.815, 19.783], [6.638, 0.082, 16.508], [1.621, 4.573, 12.114], [2.893, 6.49, 13.062]]}, "structure_after_r2SCAN": {"cell_angstrom": [10.5, 10.5, 29.0], "elements": "O Si Si O O Si Si O O Si O O Si O O O O O Si O O O O O O O O O Si O O Si O O O Si Si O O O Si O O O Si O O Si O O Si Si Si O Si O O O O Si O O Si Si Si O Si Si O O O O O O Hf O Hf Hf O O O O Hf Hf O Hf O O O O O O Hf Hf O O Hf Hf O O Hf O O Hf Hf O O O O Hf Hf O O Hf O O Hf O O O O O Hf O O Hf O Hf O Hf O O O O Hf O O O Hf O O O O Hf Al O O O Al O O O O Sn Sn O O O Sn Al Al Sn O O O O", "tags": "0111010000010110100011110101010100000000111101111010001110010101110110011122112221212211122212112211221222211112112111221212121112222212112211211111111111111111111111", "positions_angstrom": [[0.079, 10.281, 7.755], [8.288, 3.55, 11.697], [6.415, 3.552, 14.245], [0.542, 3.729, 9.856], [1.404, 2.57, 7.552], [6.838, 2.676, 9.209], [5.028, 10.358, 7.12], [2.867, 2.865, 5.441], [10.083, 4.404, 7.775], [9.795, 4.608, 6.164], [2.537, 8.238, 8.524], [7.801, 3.595, 10.131], [1.362, 2.436, 5.93], [0.406, 6.935, 12.444], [5.003, 0.567, 11.49], [9.0, 10.304, 5.596], [8.543, 8.058, 11.84], [5.268, 10.115, 8.699], [1.043, 3.939, 8.351], [8.203, 4.44, 5.812], [8.76, 9.35, 9.673], [2.972, 3.521, 15.271], [1.032, 1.907, 11.762], [0.519, 8.599, 10.307], [4.459, 1.349, 6.816], [5.773, 7.717, 15.062], [0.972, 0.906, 5.54], [6.313, 8.99, 10.656], [0.024, 10.211, 6.118], [4.102, 9.638, 15.159], [4.045, 9.175, 6.587], [4.243, 3.786, 10.431], [6.815, 3.069, 7.596], [0.403, 8.743, 5.597], [2.076, 5.134, 7.956], [9.358, 0.05, 8.808], [3.682, 5.298, 8.178], [0.218, 3.483, 5.403], [10.279, 6.094, 5.714], [7.656, 1.917, 5.477], [1.693, 6.15, 11.848], [0.621, 5.19, 14.734], [9.289, 4.75, 11.985], [2.868, 2.943, 10.212], [0.621, 7.326, 6.337], [4.125, 5.249, 9.748], [4.47, 3.651, 12.013], [5.895, -0.033, 10.156], [6.967, 1.155, 9.892], [2.228, 7.192, 6.126], [10.097, 1.2, 11.453], [4.264, 2.882, 6.287], [7.805, 0.562, 6.341], [8.265, 0.832, 7.886], [1.506, 3.258, 11.03], [7.094, 3.643, 12.782], [5.324, 2.92, 9.661], [6.435, 10.212, 6.337], [4.238, 3.925, 7.545], [6.934, 8.322, 12.01], [4.31, 6.599, 7.425], [6.616, 9.533, 13.098], [3.308, 7.849, 7.135], [5.499, 8.9, 16.058], [1.203, 7.63, 9.221], [9.983, 1.12, 9.839], [7.058, 3.302, 6.025], [9.62, 8.947, 11.032], [3.331, 1.045, 13.245], [5.545, 3.432, 5.408], [0.199, 7.421, 7.921], [4.412, 8.737, 17.337], [9.395, 6.82, 19.459], [3.116, 6.846, 15.711], [3.873, 3.381, 21.558], [-0.008, 3.384, 23.033], [5.587, 8.562, 19.055], [2.897, 6.806, 17.695], [5.289, 5.136, 21.076], [2.759, 5.131, 21.27], [2.433, -0.12, 23.081], [5.59, 4.898, 14.465], [6.537, 1.63, 22.659], [0.355, 5.125, 18.967], [8.01, 5.132, 21.271], [6.538, 8.63, 22.659], [9.952, 2.115, 17.212], [1.406, -0.12, 19.111], [4.3, 5.145, 17.549], [7.682, 6.88, 23.083], [5.242, 3.384, 23.031], [5.286, 1.634, 21.073], [3.031, 3.505, 17.778], [1.288, 8.629, 22.66], [9.421, 8.405, 17.484], [8.121, 6.228, 14.566], [1.288, 5.13, 22.661], [3.875, 6.881, 21.56], [6.847, 8.379, 17.253], [1.8, 8.582, 17.477], [1.288, 1.63, 22.659], [-0.008, -0.116, 23.032], [7.02, 5.12, 17.437], [9.125, 3.381, 21.559], [9.124, 6.883, 21.559], [-0.009, 6.886, 23.035], [0.037, 1.635, 21.075], [1.409, 6.859, 19.203], [9.402, -0.06, 19.204], [8.211, 6.751, 17.814], [5.649, 5.099, 18.982], [2.76, 8.63, 21.271], [8.906, 2.092, 12.01], [8.236, 3.452, 17.703], [7.683, -0.12, 23.082], [9.425, 3.356, 19.404], [8.143, 10.088, 17.496], [4.227, 3.31, 19.415], [2.433, 6.878, 23.083], [2.759, 1.633, 21.27], [6.66, -0.243, 19.12], [8.01, 8.632, 21.271], [2.784, -0.191, 17.626], [2.434, 3.38, 23.084], [6.269, 6.964, 12.477], [9.124, -0.118, 21.558], [4.114, -0.049, 19.291], [5.676, 1.584, 18.998], [7.286, 1.574, 17.551], [3.873, -0.118, 21.558], [5.241, -0.115, 23.032], [0.039, 5.136, 21.076], [8.01, 1.632, 21.269], [5.241, 6.884, 23.034], [0.306, 8.608, 18.941], [0.038, 8.634, 21.075], [4.164, 6.975, 19.388], [5.519, 2.114, 14.118], [6.538, 5.13, 22.66], [5.288, 8.634, 21.076], [6.751, 6.873, 19.277], [6.757, 3.357, 19.184], [7.684, 3.38, 23.083], [0.429, 1.724, 18.97], [4.643, 2.046, 12.554], [9.5, 5.152, 17.457], [9.989, 10.192, 12.009], [2.132, 1.732, 17.656], [-0.225, 1.11, 15.752], [1.781, 5.097, 17.427], [0.201, 2.131, 14.383], [1.5, 0.329, 15.779], [1.713, 6.443, 10.238], [2.568, 5.43, 14.588], [4.759, 9.945, 13.399], [8.976, 0.035, 15.809], [4.743, 1.905, 17.135], [7.246, 3.021, 15.544], [9.717, 5.831, 13.574], [6.405, 6.428, 14.151], [6.177, 1.611, 16.07], [2.095, 1.848, 14.64], [1.514, 3.454, 19.284], [6.3, -0.148, 15.984], [1.627, 4.49, 12.053], [2.959, 6.411, 12.831]]}, "run_times": ["melt and quench of 2 cells with the learned potential PET-MAD, 64 runs (166 atoms): 2,218 to 4,771 s each on 4 vCPUs (AMD EPYC, Intel Xeon).", "r²SCAN relaxation, 128 runs (166 atoms): 93 to 1,556 s each on 16 vCPUs (AMD EPYC, Intel Xeon).", "HSE06 single point, 4 runs (166 atoms): 420 to 564 s each on 16 vCPUs (AMD EPYC)."]}